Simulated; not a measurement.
{"formula": "LaMnN2", "space_group": "P1", "property": "Bader charges", "method": {"name": "r²SCAN, with Bader's analysis of the density", "program": "our DFT code", "known_error": "In our tests on over 100 crystals, our DFT code's and VASP's mean charges of an element differed by 0.01 e in the median, and by about 0.3 e at most, in perchlorates, where our DFT code's match a calculation with all the electrons."}, "notes": ["Sites are numbered by element in the order of the structure's list, and are given only where an element's atoms differ by 0.05 e or more.", "A Bader charge is not an oxidation state: in a salt it's usually smaller, and in an alloy it also counts how the atoms share the space.", "Our own script averages the atoms' charges, and gives any maximum of the density on a bond between two like atoms of a non-metal or metalloid to those atoms.", "The remaining notes are on the crystal's structure and ground state.", "r²SCAN can choose the wrong magnetic order, or give one to a crystal that really has none."], "caution": "The crystal's structure or ground state is in some doubt; see the notes after the results.", "values": {"mean_charges_e": {"La": 1.85, "Mn": 1.3, "N": -1.57}, "charges_of_unlike_sites_e": {"Mn1": 1.47, "Mn2": 1.21, "Mn3": 1.21, "N1": -1.5, "N2": -1.54, "N3": -1.55, "N4": -1.66, "N5": -1.52, "N6": -1.66}, "mean_basin_volumes_Å3": {"La": 20.0, "Mn": 10.7, "N": 14.4}}, "structure": {"cell": {"a": 5.552, "b": 5.556, "c": 6.54, "alpha": 89.52, "beta": 89.47, "gamma": 62.27}, "sites": [["La", "1a", 0, 0, 0], ["La", "1a", 0.3133, 0.334, 0.6733], ["La", "1a", 0.6661, 0.6887, 0.3305], ["Mn", "1a", 0.0703, 0.929, 0.4997], ["Mn", "1a", 0.2615, 0.3426, 0.1702], ["Mn", "1a", 0.6614, 0.7386, 0.8319], ["N", "1a", 0.0717, 0.2194, 0.3844], ["N", "1a", 0.1887, 0.6722, 0.31], ["N", "1a", 0.3228, 0.7999, 0.6989], ["N", "1a", 0.5382, 0.0186, 0.0497], ["N", "1a", 0.7775, 0.9306, 0.6174], ["N", "1a", 0.9824, 0.4577, 0.954]], "relaxed_in": "r²SCAN", "starting_structure": "a calculated one from the Alexandria database"}, "ground_state": {"method": "r²SCAN", "program": "our DFT code", "energy_above_hull_meV_per_atom": 29, "magnetic_order": "antiferromagnetic"}, "notes_on_the_results": {"notes": ["The remaining notes are on the crystal's structure and ground state.", "The crystal's structure is within 0.1 Å of space group C2.", "The crystal's relaxation began in space group P3_121 with 12 atoms in the primitive cell, and didn't keep that symmetry.", "The crystal lies 29 meV per atom above another structure of this formula, one from our own calculations in space group Pmmn.", "Against the structure on which the magnetic orders were first compared, the lowest one's relaxation strains the crystal by up to 2.7% and shifts atoms by up to 0.18 Å.", "Without a U, the gap in r²SCAN of a compound with moments on an open d shell can be several times too narrow."]}, "run_times": {"this_property": ["Our DFT code, r²SCAN single point with Bader charges (24 atoms, 120 k-points, spin-polarised): 3.0 min on 16 vCPUs (Intel Xeon)."]}}